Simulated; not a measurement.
{"formula": "Ti5AgZn6", "space_group": "Immm", "property": "relaxed structure and formation energy", "method": {"name": "r²SCAN", "program": "dft", "known_error": "On alloys and other crystals with few anions or none in our tests, it missed measured formation enthalpies by 0.05 eV per atom and volumes by 1.5% on average. Its competing phases and elements may have used any of our builds. Put on one zero, their energies agreed within 0.13 meV per atom in nine of ten, but about one magnetic run in fifty ended in another state."}, "notes": ["A learned potential took the relaxation's first steps, and DFT finished it. No distortion of lower symmetry was looked for, except any that an order of spins or orbitals brings, so the crystal may be unstable against one.", "The hull is built from a list of measured and predicted phases of these elements, in the same method. Most of those were relaxed by a learned potential and then loosely by DFT, which in a few left the potential's cell as it was.", "In our tests the cohesive energies of 22 transition metals missed by 0.4 eV per atom on average, and a compound carries its elements' errors in proportion.", "The states at the Fermi level are averaged over about 0.1 eV.", "A label such as Ti1 counts that element's sites, in the structure's order.", "The formation energy is relative to ω-Ti (lower in r²SCAN than its usual form), fcc Ag and hcp Zn.", "Our list of phases has no other structure of this formula, so none was compared.", "r²SCAN can give a metal moments that are too large, or that the real one lacks, and can choose the wrong order."], "caution": "Some of these results are doubtful; see the notes after them.", "values": {"formation_energy_eV_per_atom": -0.183, "energy_above_hull_meV_per_atom": 65, "cohesive_energy_eV_per_atom": 3.11, "band_gap_eV": 0.0, "states_at_fermi_level_per_eV_per_atom": 0.53, "unenhanced_sommerfeld_coefficient_mJ_per_K2_per_mol_of_atoms": 1.25, "density_g_per_cm3": 6.63, "volume_Å3_per_atom": 15.43, "magnetic_order": "antiferromagnetic", "kind_of_order_is_decided_in_this_method": false, "net_moment_μB_per_formula_unit": 0.0, "dimensions_of_bonding": 3, "is_polar": false, "nearest_neighbours_Å": {"Ti–Zn": 2.71, "Ag–Zn": 2.72}, "neighbours": {"Ti1": "8 Zn (4 at 2.79 and 4 at 2.80 Å) and 4 Ti at 2.81 Å [cuboctahedron]", "Ti2": "8 Zn (2 at 2.71, 4 at 2.74 and 2 at 2.84 Å), 2 Ti at 2.80 Å and 2 Ag at 2.95 Å [cuboctahedron]", "Ti3": "8 Zn (2 at 2.77, 4 at 2.79 and 2 at 2.81 Å) and 4 Ti (2 at 2.80 and 2 at 2.81 Å) [cuboctahedron]", "Ag": "8 Zn (4 at 2.72 and 4 at 2.74 Å) and 4 Ti at 2.95 Å [cuboctahedron]", "Zn1": "2 Ag at 2.72 Å, 6 Ti (2 at 2.77, 2 at 2.80 and 2 at 2.84 Å) and 4 Zn at 2.84 Å [cuboctahedron]", "Zn2": "7 Ti at 2.71 to 2.81 Å, 1 Ag at 2.74 Å and 4 Zn (2 at 2.84 and 2 at 2.87 Å) [cuboctahedron]"}, "lowest_mixture_of_other_formulas": [{"formula": "TiZn", "space_group": "P4/mmm", "share_of_atoms": 0.667, "formation_energy_eV_per_atom": -0.263, "structure_is_by_analogy": true}, {"formula": "TiZn2", "space_group": "P6_3/mmc", "share_of_atoms": 0.25, "formation_energy_eV_per_atom": -0.29, "structure_is_from": "the Materials Project"}, {"formula": "Ag", "share_of_atoms": 0.083}], "energy_above_that_mixture_meV_per_atom": 65}, "structure": {"cell": {"a": 4.011, "b": 7.586, "c": 12.173}, "sites": [["Ti", "2a", 0, 0, 0], ["Ti", "4i", 0, 0, 0.3217], ["Ti", "4j", 0.5, 0, 0.1611], ["Ag", "2d", 0.5, 0, 0.5], ["Zn", "4h", 0, 0.2415, 0.5], ["Zn", "8l", 0, 0.2549, 0.1656]], "relaxed_in": "r²SCAN", "before_relaxation": {"source": "a calculated one from the Alexandria database", "space_group": "Immm", "cell": {"a": 4.4, "b": 6.422, "c": 13.308}, "sites": [["Ti", "2a", 0, 0, 0], ["Ti", "4i", 0, 0, 0.3314], ["Ti", "4j", 0.5, 0, 0.1669], ["Ag", "2d", 0.5, 0, 0.5], ["Zn", "4h", 0, 0.2482, 0.5], ["Zn", "8l", 0, 0.2545, 0.1654]]}}, "notes_on_the_results": {"notes": ["The crystal's relaxation moved far from the starting structure.", "The magnetic order is undecided, since the lowest states are too close to rank with confidence."]}, "run_times": {"relaxation_and_ground_state": ["The learned potential PET-MAD, first guess at the structure, which DFT may not use (12 atoms): 11 s on 4 vCPUs (AMD EPYC).", "r²SCAN single point, 17 runs (12 atoms): from 11 s (189 k-points, light settings) to 49 s (189 k-points, spin-polarised, light settings) on 4 vCPUs (AMD EPYC), summing to 8.5 min.", "r²SCAN single point, 21 runs (spin-polarised): from 12 s (12 atoms, 288 k-points, light settings) to 68 s (48 atoms, 48 k-points, light settings) on 16 vCPUs (AMD EPYC), summing to 11 min.", "r²SCAN relaxation, 4 runs (spin-polarised): from 18 s (12 atoms, 189 k-points, 4 steps) to 32 s (12 atoms, 189 k-points, 5 steps) on 16 vCPUs (AMD EPYC), summing to 1.8 min.", "r²SCAN single point (24 atoms, 96 k-points, spin-polarised, light settings): 6.0 min on 16 vCPUs (Intel Xeon).", "r²SCAN single point with band energies (24 atoms, 270 k-points, bands at 120 k-points, spin-polarised): 65 s on 16 vCPUs (AMD EPYC).", "Together these used 5.9 vCPU-hours."]}}